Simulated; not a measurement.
{"formula": "YPt6Al", "space_group": "P4/mmm", "property": "Bader charges", "method": {"name": "r²SCAN, with Bader's analysis of the density", "program": "our DFT code", "known_error": "In our tests on over 100 crystals, our DFT code's and VASP's mean charges of an element differed by 0.01 e in the median, and by about 0.3 e at most, in perchlorates, where our DFT code's match a calculation with all the electrons."}, "notes": ["Sites are numbered by element in the order of the structure's list, and are given only where an element's atoms differ by 0.05 e or more.", "A Bader charge is not an oxidation state: in a salt it's usually smaller, and in an alloy it also counts how the atoms share the space.", "Our own script averages the atoms' charges, and gives any maximum of the density on a bond between two like atoms of a non-metal or metalloid to those atoms.", "Electrons between the atoms, as in an electride, count as an atom's unless the density has a maximum there.", "The values leave out spin–orbit coupling."], "values": {"mean_charges_e": {"Y": 1.8, "Pt": -0.65, "Al": 2.13}, "charges_of_unlike_sites_e": {"Pt1": -0.65, "Pt2": -0.52, "Pt3": -0.69}, "mean_basin_volumes_Å3": {"Y": 12.0, "Pt": 18.4, "Al": 5.4}}, "structure": {"cell": {"a": 4.02, "c": 7.907}, "sites": [["Y", "1a", 0, 0, 0], ["Pt", "1c", 0.5, 0.5, 0], ["Pt", "1d", 0.5, 0.5, 0.5], ["Pt", "4i", 0, 0.5, 0.2676], ["Al", "1b", 0, 0, 0.5]], "relaxed_in": "r²SCAN", "starting_structure": "a calculated one from the Alexandria database"}, "ground_state": {"method": "r²SCAN", "program": "our DFT code", "energy_above_hull_meV_per_atom": 19, "magnetic_order": "none"}, "run_times": {"this_property": ["Our DFT code, r²SCAN single point with Bader charges (8 atoms, 648 k-points): 21 s on 4 vCPUs (AMD EPYC)."]}}